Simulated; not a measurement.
{"formula": "KNaTcBr6", "space_group": "P-31c", "property": "orbital make-up of the electronic states", "method": {"name": "r²SCAN+rVV10, with Löwdin's projections of the states", "program": "our DFT code", "known_error": "In our tests on 61 crystals, our DFT code and VASP agreed within 0.05 eV on a centre and 1 point on a share nine times in ten, but another choice of orbitals often changes a share by 10 to 60% of itself, and typically moves a centre by 0.1 eV, or by 0.3 for an early metal's d and 0.7 for a metal's p."}, "notes": ["Our DFT code projects the states on free atoms' orbitals, made orthogonal by Löwdin's method, and our own script averages over energy, so counts and shares are approximate.", "A shell's centre is the mean energy of the middle 80% of its filled states, over all its element's atoms, and its marks are the means around their 10% and 90% points. Its count includes its share of the bonds, so a formally empty shell has one too.", "Energies are from the valence-band top, and states are counted down to −12 eV, or −17 for K 3p and Br 4p. A shell may have gaps between its marks, so its centre is a mean and needn't be a level. Weight in a distant band can pull a mark far out, and the centre too.", "The shares of the highest filled and the lowest empty state are means over any states that are degenerate with them. Those within 0.3 eV can differ, since a flatter band nearby can outweigh that state.", "The rest of the states lies in shells that aren't named, such as most elements' outer s, or in no orbital, as between the atoms. Most metals' empty p shells aren't projected on, so their neighbours' counts and shares take in part of that weight.", "These states are calculated without spin–orbit coupling, which would split Br 4p.", "The remaining notes are on the crystal's structure and ground state.", "Without a U, the gap in r²SCAN+rVV10 of a compound with moments on an open d shell can be several times too narrow.", "r²SCAN+rVV10 can choose the wrong magnetic order, or give one to a crystal that really has none."], "values": {"filled_shells": {"K 3p": {"electrons_per_atom": 6.0, "centre_eV": -12.05, "lower_mark_eV": -12.1, "upper_mark_eV": -12.0}, "Tc 4d": {"electrons_per_atom": 5.3, "centre_eV": -2.59, "lower_mark_eV": -3.6, "upper_mark_eV": -0.2}, "Br 4p": {"electrons_per_atom": 5.4, "centre_eV": -1.49, "lower_mark_eV": -3.4, "upper_mark_eV": -0.3}}, "shares_within_0.3_eV_of_the_valence_band_top_percent": {"Br 4p": 80, "Tc 4d": 19, "the rest": 1}, "shares_within_0.3_eV_of_the_conduction_band_bottom_percent": {"Tc 4d": 78, "Br 4p": 19, "the rest": 3}, "shares_of_the_highest_filled_state_percent": {"Br 4p": 70, "Tc 4d": 29, "the rest": 1}, "shares_of_the_lowest_empty_state_percent": {"Tc 4d": 80, "Br 4p": 16, "the rest": 4}}, "structure": {"cell": {"a": 7.188, "c": 13.011}, "sites": [["K", "2b", 0, 0, 0], ["Na", "2c", "1/3", "2/3", 0.25], ["Tc", "2d", "2/3", "1/3", 0.25], ["Br", "12i", 0.0411, 0.3901, 0.6367]], "relaxed_in": "r²SCAN+rVV10", "starting_structure": "a calculated one from the Alexandria database"}, "ground_state": {"method": "r²SCAN+rVV10", "program": "our DFT code", "energy_above_hull_meV_per_atom": 44, "magnetic_order": "antiferromagnetic"}, "notes_on_the_results": {"notes": ["The highest energy at which K 3p holds most of the states is −11.99 eV, and the next band begins 8.15 eV above that."]}, "run_times": {"this_property": ["Our DFT code, r²SCAN+rVV10 single point with density of states (36 atoms, 36 k-points, 200-point k-mesh for the density of states, spin-polarised): 4.9 min on 16 vCPUs (Intel Xeon)."]}}